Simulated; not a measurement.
{"formula": "Co2Al", "space_group": "Cmcm", "property": "magnetic ground state among collinear orders", "method": {"name": "r²SCAN", "program": "dft", "known_error": "On metals of V to Ni other than oxides and halides in our tests, it told rightly whether a magnet has a net moment or is an antiferromagnet in 82 of 96, made strong magnets' net moments 14% too large on average, and gave moments to 13 of 22 that have no magnetic order. Its competing phases and elements may have used any of our builds. Put on one zero, their energies agreed within 0.13 meV per atom in nine of ten, but about one magnetic run in fifty ended in another state."}, "notes": ["The moments are spins alone, and a site's is that within a sphere whose radius is about 0.4 of its atom's shortest bond.", "A label such as Co1 counts that element's sites, in the structure's order.", "Moments that are too large can reverse the polarisation's sign, as they do in iron.", "r²SCAN puts the magnetic metals Cr, Fe and Co too low in energy beside many of their compounds, so one that has been made can seem unstable, most of all where that element is among its competing phases.", "In our tests r²SCAN made most magnetic metals' net moments too large, a few by over half. A weak moment can be several times too large, and even a large one may not be real."], "caution": "Some of these results are doubtful; see the notes after them.", "values": {"magnetic_order": "ferromagnetic", "kind_of_order_is_decided_in_this_method": true, "net_moment_μB_per_formula_unit": 2.86, "magnetisation_T": 0.97, "site_moments_μB": {"Co1": 1.22, "Co2": 1.96, "Al": -0.06}, "spin_polarisation_at_fermi_level_percent": -51, "list_of_orders": [{"order": "parallel spins", "energy_meV_per_magnetic_atom": 0}, {"order": "spins opposed in none of the Co1–Co2 pairs at 2.41 Å, none of the Co2–Co2 pairs at 2.45 Å, all of the Co1–Co1 pairs at 2.91 Å and all of the Co1–Co2 pairs at 4.14 Å", "energy_meV_per_magnetic_atom": 23}, {"order": "spins opposed in none of the Co1–Co2 pairs at 2.41 Å, half of the Co2–Co2 pairs at 2.45 Å, half of the Co1–Co1 pairs at 2.91 Å and all of the Co1–Co2 pairs at 4.14 Å", "energy_meV_per_magnetic_atom": 81}, {"order": "spins opposed in all of the Co1–Co2 pairs at 2.41 Å, none of the Co2–Co2 pairs at 2.45 Å, none of the Co1–Co1 pairs at 2.91 Å and all of the Co1–Co2 pairs at 4.14 Å", "energy_meV_per_magnetic_atom": 145}]}, "structure": {"cell": {"a": 2.828, "b": 12.185, "c": 3.988}, "sites": [["Co", "4c", 0, 0.0869, 0.25], ["Co", "4c", 0, 0.7468, 0.25], ["Al", "4c", 0, 0.4186, 0.25]], "relaxed_in": "r²SCAN", "starting_structure": "a calculated one from the Alexandria database"}, "ground_state": {"method": "r²SCAN", "program": "dft", "energy_above_hull_meV_per_atom": 60}, "notes_on_the_results": {"notes": ["By their coarse meshes of k-points, the list's energies can be several meV off.", "The polarisation is averaged over about 0.1 eV, and is negative since it favours the minority spin.", "This is the lowest state found from 19 collinear starts. The list's distances and energies, per Co, are from rougher runs with fewer k-points, on the structure relaxed from parallel spins. With the two compared states relaxed and with the full k-points, the best other state lies 19.7 meV per Co higher. The list leaves out further states, from +101 up."]}}